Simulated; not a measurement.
{"formula": "NiP2O6", "space_group": "C2/c", "property": "orbital make-up of the electronic states", "method": {"name": "r²SCAN+U (U = 2.4 eV on Ni), with Löwdin's projections of the states", "program": "our DFT code", "known_error": "In our tests on eleven compounds of Cr to Ni, VASP's U, which acts on other orbitals than our DFT code's, gave the d states 1 to 9 points more of the valence edge, in one made the lowest empty state another band's, and moved the d states' centre up by up to 0.4 eV and the anion's p down by up to 0.6 in the five where those were compared, while another choice of orbitals often changes a share by 10 to 60% of itself."}, "notes": ["Our DFT code projects the states on free atoms' orbitals, made orthogonal by Löwdin's method, and our own script averages over energy, so counts and shares are approximate.", "A shell's centre is the mean energy of the middle 80% of its filled states, over all its element's atoms, and its marks are the means around their 10% and 90% points. Its count includes its share of the bonds, so a formally empty shell has one too.", "Energies are from the valence-band top, and states are counted down to −12 eV. A shell may have gaps between its marks, so its centre is a mean and needn't be a level. Weight in a distant band can pull a mark far out, and the centre too.", "The U lowers the filled states of the shell that it acts on and raises the empty ones, so these figures depend on its size.", "The shares of the highest filled and the lowest empty state are means over any states that are degenerate with them. Those within 0.3 eV can differ, since a flatter band nearby can outweigh that state.", "The rest of the states lies in shells that aren't named, such as most elements' outer s, or in no orbital, as between the atoms. Most metals' empty p shells aren't projected on, so their neighbours' counts and shares take in part of that weight.", "The remaining notes are on the crystal's structure and ground state.", "In our tests on oxides of divalent Mn or Ni, the gap in r²SCAN with a U was mostly too narrow, by up to 1.8 eV.", "r²SCAN+U can choose the wrong magnetic order, or give one to a crystal that really has none."], "caution": "Some of these results are doubtful; see the notes after them.", "values": {"filled_shells": {"Ni 3d": {"electrons_per_atom": 8.2, "centre_eV": -1.92, "lower_mark_eV": -4.8, "upper_mark_eV": -0.4}, "P 3p": {"electrons_per_atom": 1.1, "centre_eV": -6.12, "lower_mark_eV": -10.4, "upper_mark_eV": -1.8}, "O 2p": {"electrons_per_atom": 5.1, "centre_eV": -3.33, "lower_mark_eV": -7.7, "upper_mark_eV": -0.7}}, "shares_within_0.3_eV_of_the_valence_band_top_percent": {"O 2p": 59, "Ni 3d": 38, "P 3p": 1, "the rest": 2}, "shares_within_0.3_eV_of_the_conduction_band_bottom_percent": {"Ni 3d": 87, "O 2p": 7, "P 3p": 2, "the rest": 5}, "shares_of_the_highest_filled_state_percent": {"O 2p": 63, "Ni 3d": 34, "P 3p": 1, "the rest": 2}, "shares_of_the_lowest_empty_state_percent": {"Ni 3d": 87, "O 2p": 6, "P 3p": 2, "the rest": 5}}, "structure": {"cell": {"a": 11.643, "b": 8.23, "c": 9.891, "beta": 118.56}, "sites": [["Ni", "4c", 0.25, 0.25, 0], ["Ni", "4e", 0, 0.5569, 0.25], ["P", "8f", 0.0104, 0.2392, 0.4773], ["P", "8f", 0.1974, 0.0081, 0.6977], ["O", "8f", 0.0334, 0.3826, 0.4057], ["O", "8f", 0.0485, 0.2576, 0.9164], ["O", "8f", 0.0753, 0.1089, 0.1522], ["O", "8f", 0.146, 0.1451, 0.5674], ["O", "8f", 0.2002, 0.4158, 0.823], ["O", "8f", 0.2346, 0.0755, 0.8505]], "relaxed_in": "r²SCAN+U (U = 2.4 eV on Ni)", "starting_structure": "a calculated one from the Materials Project"}, "ground_state": {"method": "r²SCAN+U", "program": "our DFT code", "energy_above_hull_meV_per_atom": 0, "magnetic_order": "antiferromagnetic"}, "notes_on_the_results": {"notes": ["What a shell has below the lowest energy that is counted, as in the 2s bands of N, O and F, is left out, so its count can be short. That limit may run through a band here, so the marks and centres of P 3p may depend on it."]}, "run_times": {"this_property": ["Our DFT code, r²SCAN+U single point with density of states (72 atoms, 3×3×3 k-mesh, 252-point k-mesh for the density of states, spin-polarised): 8.7 min on 16 vCPUs (AMD EPYC)."]}}